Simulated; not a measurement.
{"formula": "Y7Ga2Te2", "space_group": "Imm2", "property": "magnetic ground state among collinear orders", "method": {"name": "r²SCAN", "program": "dft", "known_error": "On metals with no moment on V to Ni or in an f shell in our tests, it told rightly whether a magnet has a net moment or is an antiferromagnet in 4 of 7, gave moments to 7 of 18 that have no magnetic order, and made weak magnets' moments several times too large. Its competing phases and elements may have used one too. Put on one zero, their energies agreed within 0.13 meV per atom in nine of ten, but about one magnetic run in fifty ended in another state."}, "notes": ["The moments are spins alone, and a site's is that within a sphere whose radius is about 0.4 of its atom's shortest bond.", "A label such as Y2 counts that element's sites, in the structure's order.", "The values with spin–orbit coupling rest on a further run, with no atom moved and the spins started along c. All the others leave it out.", "r²SCAN can give a metal moments that are too large, or that the real one lacks, and can choose the wrong order."], "caution": "Some of these results are doubtful; see the notes after them.", "structure": {"cell": {"a": 4.27, "b": 15.118, "c": 9.541}, "sites": [["Y", "2a", 0, 0, 0], ["Y", "4d", 0, 0.131, 0.4027], ["Y", "4d", 0, 0.3181, 0.614], ["Y", "4d", 0, 0.3535, 0.2439], ["Ga", "4d", 0, 0.2333, 0.9182], ["Te", "2a", 0, 0, 0.6586], ["Te", "2b", 0, 0.5, 0.7634]], "relaxed_in": "r²SCAN", "starting_structure": "a calculated one from the Alexandria database"}, "values": {"magnetic_order": "antiferromagnetic", "kind_of_order_is_decided_in_this_method": true, "net_moment_μB_per_formula_unit": 0.0, "site_moments_μB": {"Y2": [0.15, -0.15], "Y3": [0.19, -0.19], "Y4": [0.21, -0.21], "Ga": [0.05, -0.05]}, "with_spin_orbit": {"sizes_of_spin_moments_μB": {"Y": {"from": 0.0, "to": 0.21}}}, "without_it_on_the_same_k_points": {"sizes_of_spin_moments_μB": {"Y": {"from": 0.0, "to": 0.21}}}, "list_of_orders": [{"order": "the ground state's order (spins opposed in all of the Y2–Y2 pairs at 3.89 Å, all of the Y2–Y3 pairs at 5.87 Å and all of the bridged Y4–Y4 pairs at 6.12 Å)", "energy_meV_per_magnetic_atom": -5.8}, {"order": "parallel spins (0.2 μB on only 1/7 of the Y)", "energy_meV_per_magnetic_atom": -0.5}, {"order": "spins opposed in none of the Y2–Y2 pairs at 3.89 Å, none of the Y1–Y1 pairs at 4.26 Å, all of the Y1–Y2 pairs at 4.35 Å and all at 6.01 Å (0.2 μB on only 3/7 of the Y)", "energy_meV_per_magnetic_atom": 0.0}, {"order": "parallel spins", "energy_meV_per_magnetic_atom": 0}]}, "ground_state": {"method": "r²SCAN", "program": "dft", "energy_above_hull_meV_per_atom": 1}, "notes_on_the_results": {"notes": ["By their coarse meshes of k-points, the list's energies can be several meV off.", "Spins are parallel out to 3.90 Å, and opposed in all of the Y2–Y2 pairs at 3.96 Å and in none at 4.27 Å. The spins form (010) layers 2.8 to 4.7 Å apart, two up and two down. The pairs that Te bridges at over 140° are Y–Te–Y at 6.15 Å (150°), all opposed.", "This is the lowest state found from 45 collinear starts. The list's distances and energies, per magnetic atom, are from rougher runs with fewer k-points, on the structure relaxed from parallel spins. With the two compared states relaxed and with the full k-points, this state lies 7.0 meV per magnetic atom below parallel spins. The list leaves out further states, from +1.4 up. The atoms that count as magnetic here are 6/7 of the Y."]}}